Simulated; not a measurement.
{"formula": "TbB4", "space_group": "P4/mbm", "property": "relaxed structure and ground state", "method": {"name": "RPBE", "program": "our DFT code", "in_general": "The crystal is relaxed with density functional theory in our DFT code, a plane-wave PAW code, using RPBE, a GGA functional, with spin. DFT starts from a learned potential's guess (PET-MAD or PET-OMat) where that lies near the starting structure, and from the starting structure too where the guess goes far. A few collinear magnetic orders are tried wherever a moment survives, and the relaxation keeps the starting symmetry unless such an order lowers it. All this is at 0 K, for perfectly ordered crystals, without zero-point energy, spin–orbit coupling, a Hubbard U or long-range dispersion forces.", "caveats": ["Holding 4f in the core can leave false steps in formation energy against La and Lu, which keep it in the valence. We haven't measured them in RPBE. A frozen 4f shell overstates the lanthanides' contraction. In our r²SCAN tests against measured cells, insulators' volumes were typically 2% too large with Pr or Nd and 1 to 2% too small with Dy to Tm, against 0.5% too large with Y, La or Lu.", "Our PAW files hold the 4f electrons of Tb in the core, as those of a trivalent ion, so its 4f moments and levels are left out unless a method treats that shell by name."]}, "notes": ["Tb is calculated as trivalent, with its 4f electrons held in the core, so their moment and levels are left out. Its PAW file is pslibrary's, regenerated by Quantum ESPRESSO 7.5's atomic code with an added f projector that was set by agreement with VASP.", "Holding 4f in the core can leave false steps in formation energy against La and Lu, which keep it in the valence. We haven't measured them in RPBE. A frozen 4f shell overstates the lanthanides' contraction. In our r²SCAN tests against measured cells, insulators' volumes were typically 2% too large with Pr or Nd and 1 to 2% too small with Dy to Tm, against 0.5% too large with Y, La or Lu."], "values": {"volume_Å3_per_atom": 10.42, "density_g_per_cm3": 6.44, "formation_energy_eV_per_atom": -0.583, "band_gap_eV": 0.0, "magnetic_order_without_4f_moments": "none"}, "structure": {"cell": {"a": 7.163, "c": 4.061}, "sites": [["Tb", "4g", 0.1821, 0.6821, 0], ["B", "4e", 0, 0, 0.2032], ["B", "4h", 0.4128, 0.9128, 0.5], ["B", "8j", 0.0387, 0.1759, 0.5]], "relaxed_in": "RPBE", "starting_structure": "a measured one from the Crystallography Open Database", "before_relaxation": {"space_group": "P4/mbm", "cell": {"a": 7.12, "c": 4.031}, "sites": [["Tb", "4g", 0.183, 0.683, 0], ["B", "4e", 0, 0, 0.207], ["B", "4h", 0.418, 0.918, 0.5], ["B", "8j", 0.044, 0.176, 0.5]]}}, "measured": ["Measured at an unlisted temperature: a = 7.120 Å and c = 4.031 Å (Elf et al., Solid State Communications, 1981; COD 1511519). The relaxed volume is 2.0% larger. In the measured cell, the relaxed fractional coordinates put every atom within 0.06 Å of its measured place."], "notes_on_the_results": {"notes": ["Relaxed TbB₄: space group P4/mbm, 20 atoms in the primitive cell, 10.42 Å³ per atom, 6.44 g/cm³", "Neighbours: Tb has 18 B at 2.75 to 3.10 Å and 5 Tb (1 at 3.69 and 4 at 3.71 Å). B1 has 5 B (1 at 1.65 and 4 at 1.77 Å) and 4 Tb at 2.75 Å. B2 has 3 B (2 at 1.73 and 1 at 1.77 Å) and 6 Tb (4 at 2.88 and 2 at 3.10 Å). B3 has 5 B (1 at 1.73, 2 at 1.77 and 2 at 1.82 Å) and 4 Tb (2 at 2.77 and 2 at 2.85 Å).", "Formation energy: −0.583 eV per atom, from hcp Tb (space group P6_3/mmc) and α-rhombohedral B (space group R-3m).", "Magnetism: no moments survive from a start with parallel spins. Tb's 4f moment is left out, since its 4f electrons are held in the core.", "Band gap (RPBE): none, so it is a metal. Its electrons could fill whole bands, but these overlap the next by at least 0.79 eV. The density of states at the Fermi level, averaged over about 0.1 eV, is 0.10 per eV per atom."]}, "run_times": {"this_calculation": ["Our DFT code, RPBE single point, 4 runs (20 atoms): from 9 s (160 k-points, light settings) to 22 s (48 k-points, spin-polarised) on 4 vCPUs (Intel Xeon), summing to 67 s.", "Our DFT code, RPBE relaxation (20 atoms, 180 k-points, 7 steps): 9 s on 16 vCPUs (AMD EPYC).", "Our DFT code, RPBE single point with band energies (20 atoms, 216 k-points, bands at 128 k-points): 14 s on 16 vCPUs (Intel Xeon).", "Together these used 11 vCPU-minutes."]}}